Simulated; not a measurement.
{"formula": "Ba2RhPt", "space_group": "Amm2", "property": "orbital make-up of the electronic states", "method": {"name": "r²SCAN, with Löwdin's projections of the states", "program": "our DFT code", "known_error": "In our tests on 61 crystals, our DFT code and VASP agreed within 0.05 eV on a centre and 1 point on a share nine times in ten, but another choice of orbitals often changes a share by 10 to 60% of itself, and typically moves a centre by 0.1 eV, or by 0.3 for an early metal's d and 0.7 for a metal's p."}, "notes": ["Our DFT code projects the states on free atoms' orbitals, made orthogonal by Löwdin's method, and our own script averages over energy, so counts and shares are approximate.", "A shell's centre is the mean energy of the middle 80% of its filled states, over all its element's atoms, and its marks are the means around their 10% and 90% points. Its count includes its share of the bonds, so a formally empty shell has one too.", "Energies are from the Fermi level, and states are counted down to −12 eV, or −17 for Ba 5p. A shell may have gaps between its marks, so its centre is a mean and needn't be a level. Weight in a distant band can pull a mark far out, and the centre too.", "Densities of states are of both spins, and are converged to about 5%, except beside narrow peaks and in dips. Those at the Fermi level are averaged over about 0.1 eV, so beside a steep edge they take in its tail.", "The rest of the states lies in shells that aren't named, such as most elements' outer s, or in no orbital, as between the atoms. Most metals' empty p shells aren't projected on, so their neighbours' counts and shares take in part of that weight.", "The empty d shell of Ba is projected on for the shares, and not for the counts.", "The d shell of Ba is wide enough to take in part of the neighbours' states, so its weight at the Fermi level can be too high.", "These states are calculated without spin–orbit coupling, which would split Ba 5p and Pt 5d."], "caution": "The crystal's structure or ground state is in some doubt; see the notes after the results.", "structure": {"cell": {"a": 4.817, "b": 4.805, "c": 10.712}, "sites": [["Ba", "2a", 0, 0, 0], ["Ba", "2b", 0.5, 0, 0.2892], ["Rh", "2a", 0, 0, 0.6737], ["Pt", "2b", 0.5, 0, 0.5988]], "relaxed_in": "r²SCAN", "starting_structure": "a calculated one from the Alexandria database"}, "values": {"filled_shells": {"Ba 5p": {"electrons_per_atom": 6.0, "centre_eV": -13.89, "lower_mark_eV": -14.3, "upper_mark_eV": -13.6}, "Rh 4d": {"electrons_per_atom": 8.7, "centre_eV": -1.77, "lower_mark_eV": -3.8, "upper_mark_eV": -0.7}, "Pt 5d": {"electrons_per_atom": 9.3, "centre_eV": -3.03, "lower_mark_eV": -4.1, "upper_mark_eV": -1.4}}, "states_at_the_fermi_level_per_eV_per_atom": 0.5, "mean_states_per_eV_per_atom_in_ranges_from_the_fermi_level": {"−1.5 to 0 eV": 0.97, "−0.3 to 0 eV": 0.62, "0 to 0.3 eV": 0.55, "0 to 1.5 eV": 0.8}, "shares_at_the_fermi_level_percent": {"Rh 4d": 30, "Ba 5d": 29, "Pt 5d": 16, "the rest": 25}, "states_at_the_fermi_level_per_eV_per_atom_of_its_element": {"Ba 5d": 0.29, "Rh 4d": 0.6, "Pt 5d": 0.32}}, "ground_state": {"method": "r²SCAN", "program": "our DFT code", "energy_above_hull_meV_per_atom": 51, "magnetic_order": "none"}, "notes_on_the_results": {"notes": ["Within 1.5 eV of the Fermi level the density of states, per eV and atom and averaged over about 0.1 eV, is highest (2.42) at the lower end of that range. Within 1.5 eV of the Fermi level it is lowest (0.41) at +0.50 eV.", "The remaining notes are on the crystal's structure and ground state.", "Another structure of this formula, one from Alexandria in space group R3m, lies 50 meV per atom below the crystal."]}, "run_times": {"this_property": ["Our DFT code, r²SCAN single point with density of states, 2 runs (4 atoms, 8×8×8 k-mesh, 3,150-point k-mesh for the density of states): 28 s each on 16 vCPUs (AMD EPYC).", "Of these, the runs added for the analysis of the shells (methods run: r²SCAN) used 7.5 vCPU-minutes.", "Of these, the runs added for the analysis of the Fermi level (methods run: r²SCAN) used 7.5 vCPU-minutes.", "A calculation may also rest on runs that weren't added for it."]}}